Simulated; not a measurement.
{"formula": "La2PN", "space_group": "P2/c", "property": "relaxed structure and formation energy", "method": {"name": "r²SCAN", "program": "dft", "known_error": "On compounds other than oxides and halides in our tests, it missed measured formation enthalpies by 0.06 eV per atom and volumes by 1.6% on average. Its competing phases and elements may have used any of our builds. Put on one zero, their energies agreed within 0.13 meV per atom in nine of ten, but about one magnetic run in fifty ended in another state."}, "notes": ["A learned potential took the relaxation's first steps, and DFT finished it. No distortion of lower symmetry was looked for, except any that an order of spins or orbitals brings, so the crystal may be unstable against one.", "The hull is built from a list of measured and predicted phases of these elements, in the same method. Most of those were relaxed by a learned potential and then loosely by DFT, which in a few left the potential's cell as it was.", "A label such as La1 counts that element's sites, in the structure's order.", "The formation energy is relative to double hcp La, black P (measured enthalpies usually start from red P or else from white P, which lies higher) and N₂ molecules."], "caution": "Some of these results are doubtful; see the notes after them.", "values": {"formation_energy_eV_per_atom": -1.577, "energy_above_hull_meV_per_atom": 100, "cohesive_energy_eV_per_atom": 5.59, "band_gap_eV": 0.64, "gap_is_direct": false, "least_direct_gap_eV": 0.67, "density_g_per_cm3": 5.45, "volume_Å3_per_atom": 24.58, "magnetic_order": "none", "dimensions_of_bonding": 3, "is_polar": false, "nearest_neighbours_Å": {"La–N": 2.37, "La–P": 2.99}, "neighbours": {"La1": "2 N at 2.39 and 2.57 Å (89° apart), 3 P at 3.01 Å and 5 La at 3.53 to 4.01 Å [distorted LaN₂P₃ square pyramid]", "La2": "2 N at 2.37 and 2.61 Å (88° apart), 3 P (1 at 2.99 and 2 at 3.00 Å) and 4 La (1 at 3.52, 2 at 3.88 and 1 at 3.89 Å) [LaN₂P₃ square pyramid]", "P": "6 La (1 at 2.99, 2 at 3.00 and 3 at 3.01 Å)", "N": "4 La at 2.37 to 2.61 Å"}, "lowest_mixture_of_other_formulas": [{"formula": "LaN", "space_group": "I4mm", "share_of_atoms": 0.5, "formation_energy_eV_per_atom": -1.531, "structure_is_from": "our own calculations"}, {"formula": "LaP", "space_group": "Fm-3m", "share_of_atoms": 0.5, "formation_energy_eV_per_atom": -1.823, "structure_is_from": "the Materials Project"}], "energy_above_that_mixture_meV_per_atom": 100}, "structure": {"cell": {"a": 5.98, "b": 5.947, "c": 12.394, "beta": 116.85}, "sites": [["La", "4g", 0.0976, 0.2243, 0.1046], ["La", "4g", 0.3191, 0.2343, 0.8548], ["P", "4g", 0.3831, 0.2648, 0.3752], ["N", "4g", 0.0502, 0.1707, 0.6233]], "relaxed_in": "r²SCAN", "before_relaxation": {"source": "a calculated one from the Alexandria database", "space_group": "P2/c", "cell": {"a": 5.978, "b": 5.946, "c": 12.38, "beta": 116.93}, "sites": [["La", "4g", 0.0978, 0.2245, 0.105], ["La", "4g", 0.3197, 0.2341, 0.8551], ["P", "4g", 0.3833, 0.2647, 0.3752], ["N", "4g", 0.0493, 0.1692, 0.6233]]}}, "notes_on_the_results": {"notes": ["With a gap as narrow as this crystal's, r²SCAN can put the wrong valley lowest, as it does in Ge.", "Through its 3 P and 2 N, each La shares edges with 6 La, and corners with 9 La (La–P/N–La 90 to 172°).", "The LaN in the mixture lies 12 meV per atom below a measured form, which is in space group Fm-3m (COD 1537959).", "Another structure of this formula, one built by analogy with a form of La₂BiN, in space group P4/nmm, lies 41 meV per atom above the crystal.", "No moments survive from a start with parallel spins.", "The band gap is indirect, from a point near k = (0, 0.05, 0) to a point near k = (0, 0.14, 0). At their nearest, the two edges' k-points lie 0.10 Å⁻¹ apart. The least direct gap lies at a point near k = (0, 0.1, 0). Here k is in the reciprocal axes of the conventional cell.", "At its size, the gap in r²SCAN is typically 20 to 40% too narrow, by our tests, and can be under half the real one."]}, "run_times": {"relaxation_and_ground_state": ["The learned potential PET-MAD, first guess at the structure, which DFT may not use (16 atoms): 12 s on 4 vCPUs (AMD EPYC).", "r²SCAN single point (16 atoms, 36 k-points, spin-polarised): 29 s on 4 vCPUs (AMD EPYC).", "r²SCAN single point, 2 runs (16 atoms): 9 s (100 k-points) and 14 s (128 k-points) on 16 vCPUs (AMD EPYC).", "r²SCAN relaxation (16 atoms, 48 k-points, 6 steps): 15 s on 16 vCPUs (AMD EPYC).", "r²SCAN single point with band energies, 2 runs (16 atoms, 64 k-points): 10 s (bands at 14 k-points) and 20 s (bands at 125 k-points) on 16 vCPUs (AMD EPYC).", "r²SCAN single point with band energies (16 atoms, 64 k-points, bands at 9 k-points): 34 s on 4 vCPUs (AMD EPYC).", "Together these used 23 vCPU-minutes."]}}